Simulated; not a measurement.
{"formula": "KTl3Zn2F8", "space_group": "P-3m1", "property": "electric field gradients and quadrupole couplings", "method": {"name": "r²SCAN", "program": "dft", "known_error": "In our tests on 74 crystals, 83 quadrupole couplings of various elements lay typically 10% from the measured ones, and within 25% four times in five, though small ones can be far off."}, "notes": ["The gradients are for atoms at rest. Vzz is the tensor's principal value of largest size. A coupling is the size of eQVzz/h, for the isotope's tabulated quadrupole moment Q (Stone, IAEA, INDC(NDS)-0833, 2021). A site's number counts its element's sites in the structure's order.", "Spin–orbit coupling is left out, which can move the gradients at and beside Tl. In our tests it moved some heavy elements' by next to nothing, and Bi's in Bi₂Se₃ by over half.", "We haven't compared a gradient at Tl1 and Tl2 with measurement, so the known error doesn't cover it.", "The remaining notes are on the crystal's structure and ground state.", "Without spin–orbit coupling, the gap in r²SCAN of a halide of Tl or Pb is typically about 10% too narrow.", "With spin–orbit coupling a gap in r²SCAN is usually too narrow, so it needn't be nearer the real one than the gap without."], "structure": {"cell": {"a": 6.085, "c": 8.2}, "sites": [["K", "1a", 0, 0, 0], ["Tl", "1b", 0, 0, 0.5], ["Tl", "2d", "1/3", "2/3", 0.1672], ["Zn", "2d", "1/3", "2/3", 0.686], ["F", "2d", "1/3", "2/3", 0.4559], ["F", "6i", 0.1679, 0.8321, 0.7757]], "relaxed_in": "r²SCAN", "starting_structure": "a calculated one from the Alexandria database"}, "values": {"sites": {"K": {"Vzz_1e21_V_per_m2": -4.27, "asymmetry": 0.0, "isotope": "39K", "quadrupole_coupling_size_MHz": 6.23, "highest_NQR_line_MHz": 3.11}, "Tl1": {"Vzz_1e21_V_per_m2": -11.6, "asymmetry": 0.0}, "Tl2": {"Vzz_1e21_V_per_m2": -18.1, "asymmetry": 0.0}, "Zn": {"Vzz_1e21_V_per_m2": -0.66, "asymmetry": 0.0, "Vzz_axis": "along c (towards a neighbouring F)", "isotope": "67Zn", "quadrupole_coupling_size_MHz": 1.96, "highest_NQR_line_MHz": 0.587}, "F1": {"Vzz_1e21_V_per_m2": 9.65, "asymmetry": 0.0}, "F2": {"Vzz_1e21_V_per_m2": 5.65, "asymmetry": 0.17}}}, "ground_state": {"method": "r²SCAN", "program": "dft", "energy_above_hull_meV_per_atom": 94, "magnetic_order": "none"}, "run_times": {"this_property": ["r²SCAN single point with electric field gradients (14 atoms, 144 k-points): 26 s on 4 vCPUs (Intel Xeon)."]}}